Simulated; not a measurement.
{"formula": "MoO3", "space_group": "P2_1/c", "property": "point defect", "of": {"defect": "O vacancy", "site": ["O", "4e", 0.2136, 0.0538, 0.5039]}, "method": {"name": "HSE06 supercell at one k-point, with the atoms held where r²SCAN left them after a search in PBEsol, and corrected for its size", "program": "VASP 6.6.1, with our DFT code for the band gap and the permittivities, and pydefect 0.10.1 for the correction", "known_error": "Seven anion vacancies' levels were 0.5 eV from measured ones on average."}, "notes": ["In such a compound of Mo, HSE06's gap may be too wide as well as too narrow, and the levels' depths err with it.", "The remaining notes are on the crystal's structure and ground state.", "The gap in r²SCAN is typically 20 to 30% too narrow, by our tests."], "caution": "Some of these results are doubtful; see the notes after them.", "structure": {"cell": {"a": 7.192, "b": 7.62, "c": 10.526, "beta": 131.97}, "sites": [["Mo", "4e", 0.0389, 0.0436, 0.2871], ["Mo", "4e", 0.4589, 0.5349, 0.7083], ["O", "4e", 0.0221, 0.239, 0.7294], ["O", "4e", 0.2073, 0.0139, 0.9976], ["O", "4e", 0.2136, 0.0538, 0.5039], ["O", "4e", 0.284, 0.5351, 0.2835], ["O", "4e", 0.2864, 0.5357, 0.7883], ["O", "4e", 0.4894, 0.739, 0.2071]], "relaxed_in": "r²SCAN", "starting_structure": "a calculated one from the Materials Project"}, "values": {"host_band_gap_eV": 2.83, "stable_charges": [2, 1, 0], "further_charges_may_be_stable": true, "transition_levels": [{"charges": "+2/+1", "above_valence_band_eV": 2.68, "below_conduction_band_eV": 0.15}, {"charges": "+1/0", "above_valence_band_eV": null, "below_conduction_band_eV": null}]}, "ground_state": {"method": "r²SCAN", "program": "our DFT code", "energy_above_hull_meV_per_atom": 0, "magnetic_order": "none"}, "notes_on_the_results": {"notes": ["Charges from +2 to 0 were calculated, in a supercell of 64 atoms whose images lie 10.5 Å apart. There, at one mean-value k-point, away from Γ, VASP relaxed six defect structures with PBEsol, and then, with r²SCAN, the best at each charge that the defect held. A relaxation stops, often at its first step in the second functional, once it is predicted to gain under 4 meV more in the first or 8 meV in the second, and that gain is counted. One that runs out of steps may have up to 50 meV left. The size correction (after Kumagai and Oba) uses a static permittivity of 8 to over 200 by axis. Of three sites it is on the one that is lowest at a charge of +2, by 0.24 and 0.94 eV in PBEsol. Its other charges were started only there, and on another site its levels may differ. Of the six sites that O has, only three were calculated.", "VASP then ran HSE06 on two of the defect's structures and on the perfect cell, with the atoms held. Those are the states that were stable in r²SCAN or might become so, and the hybrid hasn't tested any other charge. The valence-band top is the perfect cell's highest level, moved by r²SCAN's step from its k-point to the true top, and the gap of 2.8 eV is HSE06's by our DFT code.", "As the Fermi level rises through the gap, the defect's charge goes from +2 to +1, then 0. (+2/+1) lies 2.68 eV above the valence-band top and 0.15 eV below the conduction-band bottom. (+1/0) isn't settled: at a charge of 0, a further electron may well be held like the one before it, but this method can't show by how much. It isn't known whether the defect can turn negative.", "Counting from the valence-band top, the study from r²SCAN's energies, in the same gap, has (+2/+1) at 2.56 eV; (+1/0) not settled. That study's energy at a charge of +1 isn't plain r²SCAN's, whose self-interaction tends to spread a carrier. The trapped electron's energy is taken from its orbital, as calculated in the same structure without that carrier. Not all of that study's levels are settled.", "At a charge of +2, its nearest Mo (at first 1.72 Å away) moves about 0.7 Å outwards. At a charge of +1, with one unpaired electron and 61% of the atoms' spin on two Mo, its nearest Mo (at first 1.72 Å away) moves about 0.75 Å outwards.", "At a charge of +2, HSE06 leaves a force of 1.6 eV/Å, net of any in the perfect cell, on an atom, so that state might gain up to some tenths of an eV by relaxing."]}, "run_times": {"this_property": ["Our DFT code, r²SCAN single point (32 atoms, 24 k-points): 17 s on 4 vCPUs (Intel Xeon).", "Our DFT code, HSE06 single point (32 atoms, 24 k-points): 85 s on 16 vCPUs (AMD EPYC).", "Our DFT code, r²SCAN single point with band energies (32 atoms, 54 k-points, bands at 4 k-points): 10 s on 16 vCPUs (AMD EPYC).", "Our DFT code, r²SCAN DFPT Γ-point phonons, permittivity and Born charges with their ground state (32 atoms, 36 k-points, 36-point k-mesh for the density and further k-points of its own for the field's response): 2.8 min on 16 vCPUs (AMD EPYC).", "Our DFT code, r²SCAN DFPT Γ-point phonons with their ground state (32 atoms, 128 k-points): 3.6 min on 16 vCPUs (AMD EPYC).", "pydefect, finite-size charge corrections, 12 runs: 2 to 4 s each on 4 vCPUs, summing to 34 s.", "Its runs, timed or not, include those on the perfect crystal, and the semilocal search for the defect's structures."]}}